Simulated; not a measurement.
{"formula": "SeCl4", "space_group": "C2/c", "property": "an error bar on a formation energy", "method": {"name": "BEEF-vdW's ensemble, starting from the crystal as relaxed in r²SCAN+rVV10", "program": "VASP 6.6.1", "settings": {"compare": "elements"}, "run_in": "BEEF-vdW", "as_run": ["Energies in BEEF-vdW, by VASP. Each spread is one standard deviation over its ensemble of functionals, with the structures and densities held.", "The crystal was relaxed again in BEEF-vdW, and its volume grew by 15.7%."], "by_quantity": ["formation energy: BEEF-vdW, with its ensemble's spread"], "in_general": "The crystal, its elements and competing phases are relaxed in BEEF-vdW, which has an ensemble of variants (Wellendorff et al., 2012). All variants are GGAs with the same dispersion, so their spread misses shared errors. Of our 124 nonmagnetic compounds, 65% had a measured enthalpy within one spread. BEEF-vdW's formation enthalpies averaged 0.18 eV per atom too shallow for insulators, 0.12 for carbides, nitrides and borides, and about right for intermetallics. VASP gives the energies, their parts, forces and stresses, and ASE makes the ensemble's members from the parts. Our own scripts step the structures to their minima, take differences between phases, and work out the members' spread and shares."}, "notes": ["Energies in BEEF-vdW, by VASP. Each spread is one standard deviation over its ensemble of functionals, with the structures and densities held.", "It wasn't set against any competing phase."], "caution": "Some of these results are doubtful; see the notes after them.", "values": {"formation_energy_in_BEEF-vdW_in_eV_per_atom": "-0.468 (relaxed again to a volume 16% larger than its ground state's)", "spread_of_the_formation_energy_over_BEEF-vdW's_ensemble_in_eV_per_atom": "0.14 (relaxed again to a volume 16% larger than its ground state's)"}, "structure": {"cell": {"a": 16.237, "b": 9.946, "c": 14.594, "beta": 116.78}, "sites": [["Se", "8f", 0.0015, 0.231, 0.3919], ["Se", "8f", 0.1416, 0.4773, 0.8193], ["Cl", "8f", 0.0006, 0.4927, 0.8754], ["Cl", "8f", 0.0005, 0.0102, 0.3759], ["Cl", "8f", 0.1101, 0.2442, 0.0633], ["Cl", "8f", 0.1159, 0.2431, 0.5466], ["Cl", "8f", 0.1287, 0.2549, 0.8098], ["Cl", "8f", 0.1304, 0.2473, 0.3152], ["Cl", "8f", 0.2409, 0.4925, 0.7555], ["Cl", "8f", 0.2421, 0.4833, 0.9831]], "relaxed_in": "r²SCAN+rVV10", "starting_structure": "a measured one from the Crystallography Open Database"}, "notes_on_the_results": {"notes": ["The crystal was relaxed again in BEEF-vdW, and its volume grew by 15.7%.", "Formation energy: −0.468 eV per atom, with a spread of 0.140, from trigonal Se (space group P3_121) and Cl₂ molecules.", "In BEEF-vdW the crystal relaxed again to a volume 16% larger than its ground state's. So a difference from a value for the ground state's structure may be partly the structure's."], "on_the_method": {"uncertainty_of_the_calculation": {"formation energy": "0.14 eV per atom"}}}, "run_times": {"this_calculation": ["VASP, BEEF-vdW single point (40 atoms, 9 k-points, light settings): 2.4 min on 32 vCPUs (Intel Xeon).", "The learned potential PET-OMat, finite-difference Hessian to precondition DFT's relaxation, 2 runs (40 atoms): 12 to 13 s each on 4 vCPUs (AMD EPYC).", "VASP, BEEF-vdW relaxation, 2 runs (40 atoms): 20 min (18 k-points, 3 steps) and 26 min (9 k-points, 8 steps) on 32 vCPUs (Intel Xeon).", "VASP, BEEF-vdW single point with its error ensemble (40 atoms, 18 k-points): 7.7 min on 32 vCPUs (Intel Xeon).", "VASP, BEEF-vdW single point with its error ensemble, 2 runs: 14 s (3 atoms, 288 k-points) and 2.6 min (2 atoms, 1 k-point) on 16 vCPUs.", "Together these used 31 vCPU-hours."]}}